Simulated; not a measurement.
{"formula": "Zr2Ni3", "space_group": "Cmce", "property": "orbital make-up of the electronic states", "method": {"name": "r²SCAN, with Löwdin's projections of the states", "program": "our DFT code", "known_error": "In our tests on 61 crystals, our DFT code and VASP agreed within 0.05 eV on a centre and 1 point on a share nine times in ten, but another choice of orbitals often changes a share by 10 to 60% of itself, and typically moves a centre by 0.1 eV, or by 0.3 for an early metal's d and 0.7 for a metal's p."}, "notes": ["Our DFT code projects the states on free atoms' orbitals, made orthogonal by Löwdin's method, and our own script averages over energy, so counts and shares are approximate.", "A shell's centre is the mean energy of the middle 80% of its filled states, over all its element's atoms, and its marks are the means around their 10% and 90% points. Its count includes its share of the bonds, so a formally empty shell has one too.", "Energies are from the Fermi level, and states are counted down to −12 eV, or −17 for Zr 4d. A shell may have gaps between its marks, so its centre is a mean and needn't be a level. Weight in a distant band can pull a mark far out, and the centre too.", "Densities of states are of both spins, and are converged to about 5%, except beside narrow peaks and in dips. Those at the Fermi level are averaged over about 0.1 eV, so beside a steep edge they take in its tail.", "The rest of the states lies in shells that aren't named, such as most elements' outer s, or in no orbital, as between the atoms. Most metals' empty p shells aren't projected on, so their neighbours' counts and shares take in part of that weight."], "caution": "The crystal's structure or ground state is in some doubt; see the notes after the results.", "structure": {"cell": {"a": 4.95, "b": 8.541, "c": 7.181}, "sites": [["Zr", "8f", 0, 0.1602, 0.4015], ["Ni", "4a", 0, 0, 0], ["Ni", "8e", 0.25, 0.3998, 0.25]], "relaxed_in": "r²SCAN", "starting_structure": "a calculated one from the Alexandria database"}, "values": {"filled_shells": {"Zr 4d": {"electrons_per_atom": 3.1, "centre_eV": -2.38, "lower_mark_eV": -4.4, "upper_mark_eV": -0.3}, "Ni 3d": {"electrons_per_atom": 8.8, "centre_eV": -2.38, "lower_mark_eV": -3.7, "upper_mark_eV": -1.0}}, "states_at_the_fermi_level_per_eV_per_atom": 1.02, "mean_states_per_eV_per_atom_in_ranges_from_the_fermi_level": {"−1.5 to 0 eV": 1.13, "−0.3 to 0 eV": 0.94, "0 to 0.3 eV": 1.06, "0 to 1.5 eV": 0.98}, "shares_at_the_fermi_level_percent": {"Zr 4d": 47, "Ni 3d": 39, "the rest": 14}, "states_at_the_fermi_level_per_eV_per_atom_of_its_element": {"Zr 4d": 1.21, "Ni 3d": 0.67}}, "ground_state": {"method": "r²SCAN", "program": "our DFT code", "energy_above_hull_meV_per_atom": 78, "magnetic_order": "none"}, "notes_on_the_results": {"notes": ["Within 1.5 eV of the Fermi level the density of states, per eV and atom and averaged over about 0.1 eV, is highest (1.87) at the lower end of that range. Within 1.5 eV of the Fermi level it is lowest (0.66) at −0.35 eV.", "The remaining notes are on the crystal's structure and ground state.", "Another structure of this formula, one from Alexandria in space group Fdd2, lies 24 meV per atom below the crystal."]}, "run_times": {"this_property": ["Our DFT code, r²SCAN single point with density of states (10 atoms, 320 k-points, 2,025-point k-mesh for the density of states): 34 s on 16 vCPUs (Intel Xeon)."]}}